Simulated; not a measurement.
{"formula": "PaSc2Fe2", "space_group": "Immm", "property": "relaxed structure and formation energy", "method": {"name": "r²SCAN", "program": "dft", "known_error": "On compounds of Pa to Cm in our tests, with or without rVV10, it missed over 50 measured formation enthalpies by 0.07 to 0.08 eV per atom and 147 volumes by 2.2% on average. Its competing phases and elements may have used any of our builds. Put on one zero, their energies agreed within 0.13 meV per atom in nine of ten, but about one magnetic run in fifty ended in another state."}, "notes": ["A learned potential took the relaxation's first steps, and DFT finished it. No distortion of lower symmetry was looked for, except any that an order of spins or orbitals brings, so the crystal may be unstable against one.", "The values with spin–orbit coupling rest on a further run, with no atom moved. All the others leave it out. With Pa to Cm we haven't tested the coupling's effect on the formation energy against measurement, and it can differ much between functionals and between programs.", "The hull is built from a list of measured and predicted phases of these elements, in the same method. Most of those were relaxed by a learned potential and then loosely by DFT, which in a few left the potential's cell as it was.", "In our tests the cohesive energies of 22 transition metals missed by 0.4 eV per atom on average, and a compound carries its elements' errors in proportion.", "In our tests the cohesive energies of Th to Cm missed by up to 1 eV per atom.", "The states at the Fermi level are averaged over about 0.1 eV.", "Our list of phases has no other structure of this formula, so none was compared.", "Few compounds of Pa have been made, so a missing competing phase is likelier than usual.", "r²SCAN puts the magnetic metals Cr, Fe and Co too low in energy beside many of their compounds, so one that has been made can seem unstable, most of all where that element is among its competing phases. In our tests, the formation energies of CoSb, Co₂P, Zr₂Co, HfCo₂, FeGe, FeSi and Cr₃Si lay about 0.1 to 0.2 eV per atom above measured ones, but those of Pt's alloys with Cr or Fe (CrPt₃, FePt, FePt₃ and Fe₃Pt) lay about as far below.", "Protactinium has no stable isotope, so this crystal is radioactive.", "DFT can miss strong correlation in the 5f bands of protactinium, so the real states at the Fermi level may be quite different."], "structure": {"cell": {"a": 3.551, "b": 5.614, "c": 9.003}, "sites": [["Pa", "2a", 0, 0, 0], ["Sc", "4j", 0.5, 0, 0.302], ["Fe", "4h", 0, 0.2024, 0.5]], "relaxed_in": "r²SCAN", "before_relaxation": {"source": "a calculated one from the Alexandria database", "space_group": "Immm", "cell": {"a": 3.594, "b": 5.654, "c": 8.989}, "sites": [["Pa", "2a", 0, 0, 0], ["Sc", "4j", 0.5, 0, 0.3022], ["Fe", "4h", 0, 0.2031, 0.5]]}}, "values": {"formation_energy_eV_per_atom": -0.043, "energy_above_hull_meV_per_atom": 61, "cohesive_energy_eV_per_atom": 4.79, "band_gap_eV": 0.0, "states_at_fermi_level_per_eV_per_atom": 0.56, "unenhanced_sommerfeld_coefficient_mJ_per_K2_per_mol_of_atoms": 1.32, "density_g_per_cm3": 8.01, "volume_Å3_per_atom": 17.95, "magnetic_order": "none", "formation_energy_with_spin_orbit_eV_per_atom": -0.041, "band_gap_with_spin_orbit_eV": 0.0, "states_at_fermi_level_with_spin_orbit_per_eV_per_atom": 0.56, "dimensions_of_bonding": 3, "is_polar": false, "nearest_neighbours_Å": {"Fe–Fe": 2.27, "Pa–Fe": 2.44, "Sc–Fe": 2.76}, "neighbours": {"Pa": "4 Fe at 2.44 Å and 8 Sc (4 at 3.25 and 4 at 3.33 Å)", "Sc": "6 Fe (4 at 2.76 and 2 at 3.19 Å), 4 Pa (2 at 3.25 and 2 at 3.33 Å) and 7 Sc (4 at 3.45, 2 at 3.55 and 1 at 3.57 Å)", "Fe": "1 Fe at 2.27 Å, 2 Pa at 2.44 Å and 6 Sc (4 at 2.76 and 2 at 3.19 Å)"}, "shortest_distances_of_other_pairs_Å": {"Pa–Pa": 3.55}, "lowest_mixture_of_other_formulas": [{"formula": "PaSc2Fe", "space_group": "Pnma", "share_of_atoms": 0.533, "formation_energy_eV_per_atom": -0.071, "structure_is_from": "Alexandria"}, {"formula": "ScFe2", "space_group": "Fd-3m", "share_of_atoms": 0.4, "formation_energy_eV_per_atom": -0.164, "structure_is_from": "the Materials Project"}, {"formula": "Pa", "share_of_atoms": 0.067}], "energy_above_that_mixture_meV_per_atom": 61}, "notes_on_the_results": {"notes": ["The formation energy is relative to tetragonal Pa, hcp Sc (ferromagnetic in r²SCAN, unlike the real metal; the moments lower that metal by about 40 meV per Sc atom) and ferromagnetic bcc Fe.", "The relaxed crystal is itself among the listed phases, one from Alexandria.", "No lower state came from starting with parallel or opposed spins. The first, coarse run had moments, which died in the relaxation."]}, "run_times": {"relaxation_and_ground_state": ["The learned potential PET-OMat, first guess at the structure, which DFT may not use (5 atoms): 13 s on 4 vCPUs (AMD EPYC).", "r²SCAN single point, 14 runs: from 6 s (5 atoms, 432 k-points, light settings) to 92 s (10 atoms, 216 k-points, spin-polarised, light settings) on 4 vCPUs (Intel Xeon), summing to 6.2 min.", "r²SCAN single point, 8 runs (10 atoms, spin-polarised): from 5 s (144 k-points, light settings) to 29 s (240 k-points, light settings) on 16 vCPUs, summing to 2.4 min.", "r²SCAN relaxation, 9 runs (spin-polarised): from 12 s (5 atoms, 432 k-points, 9 steps) to 49 s (5 atoms, 1,152 k-points, 6 steps) on 16 vCPUs, summing to 4.4 min.", "r²SCAN single point (5 atoms, 288 k-points, spin-polarised, light settings): 55 s on 4 vCPUs (Intel Xeon).", "r²SCAN single point with band energies (5 atoms, 576 k-points, bands at 369 k-points): 28 s on 4 vCPUs (Intel Xeon).", "r²SCAN single point with density of states (5 atoms, 324 k-points, 2,592-point k-mesh for the density of states): 19 s on 4 vCPUs (Intel Xeon).", "r²SCAN+SOC single point with density of states (5 atoms, 324 k-points, 2,592-point k-mesh for the density of states): 14 s on 16 vCPUs (AMD EPYC).", "Together these used 2.4 vCPU-hours."]}}